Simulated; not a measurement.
{"formula": "Cs4KLiFe2F12", "space_group": "R-3m", "property": "vacancy", "of": {"defect": "Li vacancy", "charge": 0}, "method": {"name": "r²SCAN+U (U = 2.5 eV on Fe) supercell, relaxed in a fixed cell", "program": "dft", "known_error": ""}, "notes": ["It is in an antiferromagnetic supercell of 60 atoms that repeats every 10.9 Å.", "In the compound the chemical potential of Li is at most its element's, and wherever it is lower, the vacancy costs less by as much.", "Only the neutral defect was calculated, though in a crystal with a gap a charged one may cost less.", "The remaining notes are on the crystal's structure and ground state.", "In our tests on five chlorides and bromides, the gap in r²SCAN with a U was up to 1.5 eV too narrow. We have tested no fluoride, whose gap may be several eV too narrow.", "r²SCAN+U can choose the wrong magnetic order, or give one to a crystal that really has none."], "caution": "The crystal's structure or ground state is in some doubt; see the notes after the results.", "values": {"formation_energy_with_its_atom_put_in_its_element_eV": 6.0, "element_as": "bcc Li (space group Im-3m)", "change_of_net_moment_muB": null}, "structure": {"cell": {"a": 6.344, "c": 30.877}, "sites": [["Cs", "6c", 0, 0, 0.1333], ["Cs", "6c", 0, 0, 0.2855], ["K", "3a", 0, 0, 0], ["Li", "3b", 0, 0, 0.5], ["Fe", "6c", 0, 0, 0.4159], ["F", "18h", 0.1384, 0.8616, 0.4565], ["F", "18h", 0.1457, 0.8543, 0.6184]], "relaxed_in": "r²SCAN+U (U = 2.5 eV on Fe)", "starting_structure": "a calculated one from the Materials Project"}, "ground_state": {"method": "r²SCAN+U", "program": "dft", "energy_above_hull_meV_per_atom": 0, "magnetic_order": "antiferromagnetic", "kind_of_order_is_decided_in_this_method": false}, "notes_on_the_results": {"notes": ["Relaxing moves the nearest atoms: 6 F by 0.14 Å outwards on average.", "It has a net moment of 0.56 μB. This cell's electrons don't divide between the spins in whole numbers, as a lone defect's would, so its moment is unsure. The crystal's gap in r²SCAN+U is 4.02 eV, and the vacancy leaves 1.0 electrons in it, about 0.3 eV above the valence band, and 1.0 empty states in it, about 0.4 eV above the valence band, and 3.0 empty states in it, about 3.0 eV above the valence band. Further empty levels lie down to about 0.2 eV under the conduction band, and further filled levels lie up to about 0.3 eV above the valence band.", "If Li's charge in the crystal is +1, as was assumed, its vacancy leaves one hole. A U can hold it on single atoms, so relaxations were started with it on chosen atoms, and with none chosen. In the lowest, it goes partly to 1 Fe at 2.6 Å from the empty site. The moment within that atom's sphere is 3.5 μB, against 4.1 in the crystal. Of the three starts, one ended in that state. The start on 1 Fe at 6.9 Å ended with it on no single atom with a U, at about the same energy. The start with none chosen ended with it on no single atom with a U, at about the same energy. No start put a hole on an anion. Other placements may be lower.", "A learned potential (PET-OMat) gave DFT its first guess, and found no other low minimum by pushing the atoms around this vacancy.", "The remaining notes are on the crystal's structure and ground state.", "The magnetic order is undecided, since the lowest states are too close to rank with confidence.", "The gap depends on the order: in r²SCAN+U and on the same k-points, another state, with a net moment of 10.0 μB per formula unit, has a gap that is 0.08 eV narrower."]}, "run_times": {"this_property": ["The learned potential PET-OMat, relaxations of a supercell with a vacancy (59 atoms, 1 defect position): 26 s on 16 vCPUs (Intel Xeon).", "r²SCAN+U relaxation in a fixed cell, 4 runs (6 k-points, spin-polarised): from 49 s (60 atoms, 6 steps) to 2.5 min (59 atoms, 10 steps) on 16 vCPUs (AMD EPYC), summing to 7.6 min.", "r²SCAN+U single point, 2 runs (20 atoms, spin-polarised): 28 s (18 k-points) and 54 s (60 k-points) on 4 vCPUs (AMD EPYC).", "r²SCAN+U single point (59 atoms, 20 k-points, spin-polarised): 70 s on 16 vCPUs (AMD EPYC).", "Together these used 2.5 vCPU-hours.", "Its runs, timed or not, include those on the perfect crystal, but not any shared ones behind its element's energy."]}}